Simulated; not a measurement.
{"formula": "In4As3P", "space_group": "P-43m", "property": "point defect", "of": {"defect": "O on P's site"}, "method": {"name": "r²SCAN+rVV10 supercell at one k-point, searched from several starting structures in PBEsol, corrected for its size, and set against HSE06's band edges, with the energies of the states that are stable or nearly so from a larger supercell of 96 atoms", "program": "VASP 6.6.1, with our DFT code for the band edges and the permittivity, and pydefect 0.10.1 for the correction", "known_error": "Twenty donors' levels were 0.15 eV from measured ones on average, but the seven deeper than 0.1 eV were 0.4 off and the worst 1.4; formation energies were 0.5 eV off for Schottky and Frenkel pairs, nearly all in halides, and a like calculation of neutral oxygen vacancies was 0.8 eV off; those tests had no larger supercell."}, "notes": ["Charges from +1 to −3 were calculated, in a supercell of 48 atoms whose images lie 10.4 Å apart. There, at one mean-value k-point, away from Γ, VASP relaxed 18 defect structures with PBEsol, and then, with r²SCAN+rVV10, the best at each charge that the defect held. A relaxation stops, often at its first step in the second functional, once it is predicted to gain under 4 meV more in the first or 8 meV in the second, and that gain is counted. One that runs out of steps may have up to 50 meV left. The size correction (after Kumagai and Oba) uses a static permittivity of 13.9, from our DFT code's perturbation theory with r²SCAN. That functional gives this crystal a direct gap of only 0.37 eV, so the permittivity is a rough one, from a coarse k-mesh that avoids the points of high symmetry.", "O₂ is taken as no richer than at 1000 K and 1 bar, and all else is at 0 K."], "caution": "Some of these results are doubtful; see the notes after them.", "structure": {"cell": {"a": 6.032}, "sites": [["In", "4e", 0.246, 0.246, 0.246], ["As", "3c", 0, 0.5, 0.5], ["P", "1a", 0, 0, 0]], "relaxed_in": "r²SCAN+rVV10", "starting_structure": "an ordered model of a disordered alloy, made by putting other elements into a structure from the Materials Project or the Crystallography Open Database and relaxing it with the learned potential PET-OMat"}, "values": {"host_band_gap_eV": 0.65, "stable_charges": [1, 0], "transition_levels": [{"charges": "+1/0", "above_valence_band_eV": 0.65, "below_conduction_band_eV": 0.0, "kind": "shallow donor"}], "formation_energy_with_fermi_level_at_valence_band_top_eV": {"+1": 1.21, "0": 1.86}, "formation_energy_with_fermi_level_in_mid_gap_eV": 1.54, "growth_for_these_energies": {"favours_the_defect": "most", "chemical_potentials_from_elements_at_0_K_eV": {"O": -3.3, "P": -0.7}, "in_equilibrium_with": ["elemental In", "solid InP from the Materials Project", "solid In₂O(PO₄) from the Materials Project"]}}, "ground_state": {"method": "r²SCAN+rVV10", "program": "our DFT code", "energy_above_hull_meV_per_atom": 3, "magnetic_order": "none"}, "notes_on_the_results": {"notes": ["Aligned by the mean electrostatic potential, HSE06's valence-band top lies 0.16 eV below r²SCAN+rVV10's, and its conduction-band bottom 0.14 eV above r²SCAN+rVV10's, whose gap is 0.35 eV with the supercell's settings. Unless it is said below, a deep level stays put while those edges move, so its depth changes by that edge's shift.", "With r²SCAN+rVV10, VASP also relaxed the states that are stable or nearly so in a larger supercell, of 96 atoms whose images lie 14.8 Å apart, and corrected them likewise. That changed their energies by 0.00 eV at +1 and −0.12 eV at 0. The results include those changes, while the structures and any other state's energy are the first cell's. Counting from the valence-band top, the first cell alone gave (+1/0) shallow, under 0.01 eV from the conduction-band bottom by a hydrogen-like model.", "The level (+1/0) is shallow: no deeper state of its electron was found by a search that began in PBEsol, and a hydrogen-like model with a calculated band mass of 0.056 free-electron masses binds it by under 0.01 eV.", "At a charge of +1, it has 4 In at 2.34 Å, where P had 4 In at 2.57 Å.", "These energies put the crystal 3 meV per atom above its competing phases of other formulas, which is within the functional's error, so it is taken as level with them, which narrows the chemical potentials' range or fixes them.", "With the Fermi level at the valence-band top, the formation energy is 3.30 eV at a charge of −1, 4.87 eV at −2 and 6.75 eV at −3. By these runs those charges are never stable, and in a larger cell the defect may not keep them.", "With so narrow a gap in r²SCAN the bands are far from parabolic, so the band mass is rough, and so is a shallow level's depth. Only the nearest neighbours are listed, so longer bonds may be left out.", "Another form of this crystal is 1 meV per atom lower, so this one may be unstable to a distortion that this supercell can't hold.", "The remaining notes are on the crystal's structure and ground state.", "In r²SCAN+rVV10, a gap as narrow as this crystal's is often half the real one, or less."]}, "run_times": {"this_property": ["Our DFT code, r²SCAN single point, 2 runs (8 atoms): 6 s (54 k-points) and 9 s (256 k-points) on 4 vCPUs (AMD EPYC).", "Our DFT code, r²SCAN single point with band energies, 4 runs (8 atoms, 5×5×5 k-mesh): from 6 s (bands at 2 k-points) to 11 s (bands at 4 k-points) on 4 vCPUs (AMD EPYC), summing to 37 s.", "Our DFT code, HSE06 single point with band energies (8 atoms, 5×5×5 k-mesh, bands at 2 k-points): 53 s on 16 vCPUs (AMD EPYC).", "Our DFT code, r²SCAN DFPT permittivity and Born charges with their ground state (8 atoms, 54 k-points): 2.2 min on 4 vCPUs (AMD EPYC).", "Our DFT code, r²SCAN DFPT Γ-point phonons with their ground state (8 atoms, 54 k-points): 11 min on 4 vCPUs (AMD EPYC).", "pydefect, finite-size charge corrections, 21 runs: 1 to 3 s each on 4 vCPUs, summing to 37 s.", "Its runs, timed or not, include those on the perfect crystal, and any on an element, but not those behind its hull of competing phases."]}}